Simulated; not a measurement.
{"material": "amorphous SiO₂/largely crystalline HfO₂ with an oxide layer of 50% Rb and 50% Zr", "family": "dipole layers between amorphous silica and largely crystalline hafnia", "design": {"dopant": "Rb", "codopant": "Zr", "share": 50}, "added_cations_1e14_per_cm2": {"Rb": 3.63, "Zr": 3.63}, "method": "Learned potentials made this structure. NEP89 quenched the two films, and PET-MAD relaxed them, and then, with every mass set to 25 u, melted the middle of the stack at 5000 K, held it at 3200 K for 4.5 ps, cooled it to 1400 K in 9 ps and then to 100 K, and relaxed it. r²SCAN at 500 eV (PAW, Γ point, dipole correction) then relaxed it for up to 12 steps, towards 0.12 eV/Å. Atoms tagged 0 stayed where the potentials put them, and those tagged 2 moved as one body. The undoped stacks' and crystalline oxides' values were calculated beforehand in the DFT code, with the same PAW files. A threshold shift is the vacuum step of a blank, which is the same stack with a layer of HfO₂, less this stack's.", "check_against_measurements": "This method missed its check: for six elements, differences between mean shifts were 0.32 V off, where 0.25 was allowed and predicting no change gives 0.44. That supports a large change's direction, and not its size. The other quantities are unchecked. No measured shift was compared for Rb. No measured shift was compared for Zr.", "limits": "There is no silicon channel, gate metal or fixed charge, and the layer was put at the interface by hand. The potentials have no explicit long-range electrostatics. PET-MAD's energies favour large dipoles more than r²SCAN's do, so it probably exaggerates differences between layers. The slab's free faces can set its gap. The melt's height is fixed by an assumed volume for each oxide, which the added thickness mostly repeats.", "note": "This is one small glass. Its step scatters from glass to glass by 0.6 to 1.2 V, depending on the layer, so only the mean of many is a prediction. A state's shares are as the DFT code divides it among the atoms, and another division would give other shares.", "zero_of_the_shifts": "The blank only adds HfO₂ to HfO₂, which should shift nothing, yet its vacuum step lies 0.26 ± 0.05 V from that of the stack with no layer, for an unknown cause. So the zero of these shifts is unsure by about that much, and those from the blank were mostly more negative than the measured ones.", "threshold_shift_of_all_cells_V": {"mean": -1.13, "standard_error": 0.084, "cells": 127, "mean_from_the_stack_with_no_layer": -0.869}, "r2SCAN": {"vacuum_step_hafnia_less_silica_eV": 0.685, "slab_gap_eV": 3.61, "highest_filled_state_shares": {"Si": 0.0, "O": 0.95, "Hf": 0.05, "Rb": 0.0, "Zr": 0.0}, "lowest_empty_state_shares": {"Si": 0.3, "O": 0.68, "Hf": 0.0, "Rb": 0.02, "Zr": 0.0}, "threshold_shift_V": -1.952, "largest_force_left_eV_per_angstrom": 0.09, "dopants": {"Rb": {"effective_coordination_number": 4.98, "oxygen_bond_angstrom": 2.888, "share_of_its_oxygens_on_Si": 0.48, "share_of_its_oxygens_on_Hf": 0.43}, "Zr": {"effective_coordination_number": 5.19, "oxygen_bond_angstrom": 2.07, "share_of_its_oxygens_on_Si": 0.35, "share_of_its_oxygens_on_Hf": 0.53}}, "Si_O_Si_bridges": 45, "oxygens_on_one_Si": 6, "O_O_bonds": 0}, "structure_from_the_learned_potentials": {"cell_angstrom": [10.5, 10.5, 29.0], "elements": "Si O Si O O O O O O Si O O Si O O O Si O O O Si O O O Si O O O O O Si O Si Si Si Si Si Si O O O O O Si Si O O O Si O O Si O Si Si O O Si O Si O O O O Si O O O O O Si O O O O Hf O O O O Hf O O Hf O Hf Hf O O O O O Hf O Hf O Hf O Hf Hf Hf O Hf O Hf O Hf O Hf O O Hf O O Hf O Hf O O O O O O Hf Hf Hf Hf O O O O Hf O O O O O O O O O Hf O O O Rb O Zr O O Rb O O Rb O Zr Rb O O Zr Zr O", "tags": "110101100111101110000000111110101111000111001001001010011001101110010001122221121222121211112112111212122211222112112211121112211222222211112212111111111111111111", "positions_angstrom": [[8.125, 2.585, 11.754], [5.199, 4.42, 12.021], [9.562, 9.841, 6.407], [7.631, 7.806, 10.55], [8.583, 8.67, 5.799], [8.355, 1.054, 12.244], [1.081, 2.38, 12.228], [3.155, 3.699, 7.962], [9.185, 4.072, 5.702], [4.054, 8.163, 11.803], [5.424, 9.218, 9.232], [9.495, 3.358, 11.298], [7.042, 8.851, 9.433], [2.905, 9.26, 7.694], [3.273, 0.202, 9.923], [5.3, 3.39, 9.425], [3.742, 9.327, 9.153], [1.441, 1.63, 7.397], [7.373, 2.01, 5.881], [2.531, 6.176, 7.412], [7.741, 3.559, 6.333], [5.068, 5.57, 7.691], [2.299, 7.861, 5.471], [6.284, 1.317, 8.153], [0.586, 9.675, 13.194], [1.221, 3.024, 9.701], [7.96, 10.093, 10.008], [3.233, 7.431, 12.955], [7.372, 3.31, 12.975], [8.574, 0.166, 7.424], [2.487, 2.632, 12.999], [7.752, 3.458, 7.988], [3.191, 0.277, 11.565], [6.675, 2.674, 8.956], [5.098, 4.652, 10.411], [6.459, 4.662, 13.079], [7.122, 0.737, 6.896], [2.515, 6.272, 5.794], [0.587, 4.054, 7.417], [10.172, 0.982, 10.379], [6.1, 5.002, 14.572], [3.689, 5.342, 9.889], [2.121, 0.061, 5.493], [1.067, 1.28, 5.828], [6.76, 6.688, 11.25], [4.037, 5.784, 5.317], [10.129, 0.573, 5.494], [9.816, 9.484, 12.094], [3.575, 5.255, 8.246], [0.416, 9.106, 6.918], [6.336, 5.646, 10.094], [7.108, 8.424, 6.498], [7.327, 2.409, 10.385], [5.492, 5.781, 6.131], [1.964, 9.177, 6.368], [5.476, 7.441, 11.829], [2.616, 1.967, 14.458], [1.657, 3.068, 8.134], [7.347, 8.009, 8.057], [0.268, 2.416, 10.854], [3.545, 1.794, 12.038], [6.373, 9.893, 6.338], [4.34, 9.753, 12.145], [3.35, 8.16, 10.285], [9.057, 0.048, 11.141], [0.985, 2.749, 5.119], [1.237, 5.369, 5.246], [2.597, 4.173, 13.42], [6.233, 7.219, 5.865], [6.572, 4.59, 5.805], [0.334, 4.105, 5.816], [1.644, 5.884, 15.404], [2.676, 9.532, 15.414], [2.251, 8.129, 22.06], [0.488, 3.195, 23.875], [4.0, 7.015, 22.347], [5.745, 5.608, 21.861], [0.486, 4.213, 19.907], [3.507, 1.581, 16.78], [7.504, 0.388, 23.812], [5.707, 0.068, 19.632], [3.996, 3.199, 23.874], [0.494, 0.386, 23.818], [3.993, 1.764, 22.349], [2.262, 3.629, 18.271], [0.5, 7.012, 22.354], [9.286, 5.322, 19.75], [7.492, 3.198, 23.871], [7.532, 4.18, 20.126], [6.108, 4.118, 17.955], [2.179, 6.578, 18.325], [0.786, 2.857, 16.247], [9.242, 4.348, 23.448], [0.487, 1.53, 20.189], [5.814, 5.297, 19.823], [2.238, 0.352, 21.863], [9.239, 0.064, 19.699], [9.383, 6.645, 18.239], [7.562, 2.744, 18.672], [2.242, 4.347, 23.449], [2.183, 0.113, 19.662], [5.744, 2.879, 22.054], [0.506, 7.937, 18.703], [3.992, 5.639, 23.815], [0.49, 1.761, 22.346], [4.006, 8.447, 23.875], [7.522, 7.917, 18.393], [0.464, 6.721, 20.284], [5.745, 4.349, 23.443], [7.499, 8.448, 23.873], [5.75, 8.132, 22.052], [3.936, 7.958, 18.536], [9.079, 1.415, 18.178], [9.243, 5.608, 21.868], [2.307, 5.186, 19.738], [5.71, 9.124, 18.116], [9.253, 9.6, 23.444], [9.253, 8.129, 22.06], [4.085, 4.295, 16.455], [5.611, 6.617, 18.35], [1.258, 0.87, 17.94], [0.504, 8.444, 23.881], [0.471, 9.433, 20.073], [4.246, 2.852, 18.112], [0.39, 2.727, 18.375], [7.495, 1.764, 22.342], [5.752, 9.597, 23.444], [7.52, 6.752, 20.123], [7.488, 9.497, 19.85], [5.747, 0.355, 21.861], [7.491, 5.64, 23.82], [7.5, 7.015, 22.348], [3.996, 0.388, 23.817], [2.241, 2.876, 22.063], [9.248, 0.354, 21.857], [2.236, 5.603, 21.865], [3.967, 9.461, 19.943], [3.865, 1.486, 19.865], [3.974, 6.737, 20.23], [5.942, 1.524, 18.171], [0.494, 5.636, 23.825], [2.251, 9.597, 23.449], [7.504, 1.484, 20.255], [9.242, 2.882, 22.055], [9.3, 9.106, 18.122], [8.551, 10.002, 15.636], [0.794, 8.195, 13.806], [1.81, 0.77, 15.972], [4.15, 4.193, 19.801], [7.219, 7.141, 16.481], [1.097, 5.993, 11.749], [2.206, 9.053, 18.203], [9.179, 3.935, 18.136], [5.111, 0.475, 14.861], [1.814, 10.196, 12.19], [5.608, 5.874, 16.395], [9.316, 5.424, 15.677], [4.146, 7.229, 16.214], [0.345, 0.21, 14.412], [2.336, 4.02, 15.577], [2.542, 7.623, 14.848], [7.432, 5.856, 12.459]]}, "structure_after_r2SCAN": {"cell_angstrom": [10.5, 10.5, 29.0], "elements": "Si O Si O O O O O O Si O O Si O O O Si O O O Si O O O Si O O O O O Si O Si Si Si Si Si Si O O O O O Si Si O O O Si O O Si O Si Si O O Si O Si O O O O Si O O O O O Si O O O O Hf O O O O Hf O O Hf O Hf Hf O O O O O Hf O Hf O Hf O Hf Hf Hf O Hf O Hf O Hf O Hf O O Hf O O Hf O Hf O O O O O O Hf Hf Hf Hf O O O O Hf O O O O O O O O O Hf O O O Rb O Zr O O Rb O O Rb O Zr Rb O O Zr Zr O", "tags": "110101100111101110000000111110101111000111001001001010011001101110010001122221121222121211112112111212122211222112112211121112211222222211112212111111111111111111", "positions_angstrom": [[8.138, 2.53, 11.713], [5.146, 4.188, 11.948], [9.562, 9.841, 6.407], [7.404, 7.798, 10.624], [8.583, 8.67, 5.799], [8.372, 0.981, 12.108], [0.976, 1.976, 12.066], [3.155, 3.699, 7.962], [9.185, 4.072, 5.702], [3.817, 7.911, 11.736], [5.321, 9.133, 9.172], [9.504, 3.295, 11.228], [6.908, 8.787, 9.43], [2.905, 9.26, 7.694], [3.194, 0.086, 9.977], [5.252, 3.349, 9.327], [3.662, 9.25, 9.168], [1.441, 1.63, 7.397], [7.373, 2.01, 5.881], [2.531, 6.176, 7.412], [7.741, 3.559, 6.333], [5.068, 5.57, 7.691], [2.299, 7.861, 5.471], [6.284, 1.317, 8.153], [0.322, 9.403, 12.944], [1.21, 3.007, 9.682], [7.782, 10.075, 9.888], [2.888, 7.131, 12.756], [7.418, 3.232, 12.954], [8.574, 0.166, 7.424], [2.272, 2.391, 12.967], [7.752, 3.458, 7.988], [3.066, 0.053, 11.622], [6.66, 2.674, 8.942], [5.063, 4.556, 10.377], [6.351, 4.468, 13.039], [7.122, 0.737, 6.896], [2.515, 6.272, 5.794], [0.587, 4.054, 7.417], [10.017, 0.955, 10.092], [5.876, 4.649, 14.513], [3.682, 5.304, 9.878], [2.121, 0.061, 5.493], [1.067, 1.28, 5.828], [6.616, 6.591, 11.286], [4.037, 5.784, 5.317], [10.129, 0.573, 5.494], [9.696, 9.325, 11.705], [3.575, 5.255, 8.246], [0.416, 9.106, 6.918], [6.336, 5.525, 10.101], [7.108, 8.424, 6.498], [7.274, 2.441, 10.38], [5.492, 5.781, 6.131], [1.964, 9.177, 6.368], [5.223, 7.153, 11.809], [2.172, 1.774, 14.441], [1.657, 3.068, 8.134], [7.347, 8.009, 8.057], [0.203, 2.286, 10.724], [3.441, 1.532, 12.174], [6.373, 9.893, 6.338], [4.174, 9.465, 12.155], [3.236, 8.01, 10.173], [8.961, 0.002, 10.923], [0.985, 2.749, 5.119], [1.237, 5.369, 5.246], [2.25, 3.952, 13.276], [6.233, 7.219, 5.865], [6.572, 4.59, 5.805], [0.334, 4.105, 5.816], [1.02, 5.611, 15.155], [2.144, 9.172, 15.155], [1.616, 7.873, 21.725], [-0.147, 2.94, 23.54], [3.365, 6.759, 22.011], [5.111, 5.353, 21.526], [-0.119, 3.975, 19.54], [2.945, 1.092, 16.742], [6.869, 0.133, 23.476], [5.091, -0.164, 19.328], [3.361, 2.944, 23.538], [-0.14, 0.131, 23.482], [3.359, 1.508, 22.013], [1.629, 3.443, 17.803], [-0.135, 6.756, 22.018], [8.671, 5.104, 19.422], [6.857, 2.942, 23.536], [6.92, 3.946, 19.841], [5.518, 3.915, 17.67], [1.558, 6.366, 17.973], [0.114, 2.526, 15.935], [8.608, 4.092, 23.113], [-0.149, 1.296, 19.858], [5.198, 5.065, 19.52], [1.604, 0.096, 21.528], [8.631, -0.16, 19.374], [8.763, 6.452, 17.918], [6.95, 2.542, 18.393], [1.607, 4.091, 23.113], [1.567, -0.108, 19.343], [5.109, 2.624, 21.718], [-0.113, 7.734, 18.368], [3.358, 5.383, 23.479], [-0.145, 1.506, 22.011], [3.371, 8.192, 23.54], [6.935, 7.707, 18.059], [-0.146, 6.475, 19.93], [5.11, 4.093, 23.107], [6.865, 8.192, 23.538], [5.116, 7.876, 21.716], [3.313, 7.726, 18.234], [8.444, 1.222, 17.871], [8.608, 5.352, 21.532], [1.674, 4.975, 19.396], [5.071, 8.914, 17.789], [8.618, 9.344, 23.109], [8.619, 7.874, 21.724], [3.542, 3.942, 16.146], [4.996, 6.408, 18.07], [0.535, 0.6, 17.642], [-0.13, 8.189, 23.545], [-0.141, 9.195, 19.74], [3.657, 2.597, 17.829], [-0.26, 2.496, 18.031], [6.86, 1.508, 22.007], [5.118, 9.341, 23.108], [6.905, 6.507, 19.781], [6.87, 9.261, 19.506], [5.112, 0.099, 21.526], [6.856, 5.385, 23.485], [6.865, 6.759, 22.012], [3.362, 0.133, 23.481], [1.606, 2.62, 21.728], [8.614, 0.099, 21.521], [1.601, 5.348, 21.53], [3.341, 9.224, 19.622], [3.253, 1.265, 19.611], [3.322, 6.487, 19.897], [5.354, 1.308, 17.868], [-0.141, 5.381, 23.49], [1.616, 9.342, 23.113], [6.88, 1.231, 19.929], [8.607, 2.626, 21.719], [8.688, 8.926, 17.758], [8.171, 10.649, 15.391], [0.386, 7.878, 13.452], [1.323, 0.418, 15.78], [3.506, 3.964, 19.439], [6.589, 6.915, 16.188], [0.729, 5.769, 11.544], [1.595, 8.85, 17.85], [8.543, 3.737, 17.802], [4.727, -0.506, 15.292], [1.671, 9.901, 12.103], [5.065, 5.564, 16.181], [8.746, 5.352, 15.357], [3.602, 6.927, 15.922], [-0.032, -0.077, 14.13], [1.689, 3.764, 15.456], [2.034, 7.276, 14.601], [7.264, 5.765, 12.515]]}, "run_times": ["melt and quench of 2 cells with the learned potential PET-MAD, 64 runs (162 atoms): 2,123 to 4,220 s each on 4 vCPUs (AMD EPYC, Intel Xeon).", "r²SCAN relaxation, 127 runs (162 atoms): 100 to 1,238 s each on 16 vCPUs (AMD EPYC, Intel Xeon).", "HSE06 single point, 4 runs (162 atoms): 411 to 592 s each on 16 vCPUs (AMD EPYC)."]}